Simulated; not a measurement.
{"formula": "AgBi2O3F", "space_group": "P2_1/m", "property": "large polarons", "method": {"name": "r²SCAN+rVV10, by Fröhlich's model and Feynman's solution of it, from the band masses, the Born charges and the vibrations at Γ, with the response to a field in r²SCAN", "program": "dft", "known_error": "In our tests on six simple semiconductors and halides, the electrons' coupling lay within 20% of the value that follows from measurements in five (listed by Devreese, arXiv:cond-mat/0004497) and was half of it in CuCl (whose measured phonon we took from memory), and holes, edges of d or f bands and compounds of Pb, Bi or Po weren't tested."}, "notes": ["Spin–orbit coupling is left out. Where an edge is made of the levels of Bi, other than s levels, it can change that carrier's mass severalfold, and the other values change with the mass.", "Masses are in electron masses, at the polar phonons' energy from each band edge, and α is the Fröhlich coupling. The model leaves out short-range forces, which can trap a carrier whatever its α.", "Here k is in the reciprocal vectors of the cell that is given.", "The remaining notes are on the crystal's structure and ground state.", "r²SCAN+rVV10 puts Cu's and Ag's filled d levels too high, so such a compound's gap is typically 0.8 to 1.5 eV too narrow, and can close.", "With spin–orbit coupling a gap in r²SCAN+rVV10 is usually too narrow, so it needn't be nearer the real one than the gap without."], "values": {"electron_frohlich_coupling": 2.79, "electron_polaron_binding_meV": 115, "electron_polaron_mass_m_e": 1.6, "hole_frohlich_coupling": 3.34, "hole_polaron_binding_meV": 141, "hole_polaron_mass_m_e": 2.7, "mean_longitudinal_polar_phonon_meV": 40}, "structure": {"cell": {"a": 7.61, "b": 3.542, "c": 8.478, "beta": 100.89}, "sites": [["Ag", "2e", 0.0587, 0.25, 0.3776], ["Bi", "2e", 0.1947, 0.25, 0.9851], ["Bi", "2e", 0.5783, 0.25, 0.3243], ["O", "2e", 0.3146, 0.25, 0.5308], ["O", "2e", 0.8053, 0.25, 0.2111], ["O", "2e", 0.9161, 0.25, 0.8816], ["F", "2e", 0.5188, 0.25, 0.8729]], "relaxed_in": "r²SCAN+rVV10", "starting_structure": "a calculated one from the Open Quantum Materials Database"}, "ground_state": {"method": "r²SCAN+rVV10", "program": "dft", "energy_above_hull_meV_per_atom": 50, "magnetic_order": "none"}, "notes_on_the_results": {"notes": ["ε∞ is 5.41 and ε₀ is 42.1, and 1/ε∞ − 1/ε₀, as a mean over directions, is 0.153. The longitudinal polar modes that screen most lie between 23 and 70 meV. One mean stands for them only roughly.", "Electrons, at the zone-boundary point k = (0.5, 0, −0.5): the conductivity mass is 0.79, and α uses ⟨√m⟩² = 0.88. Summed over the polar modes, α is 2.79, and with a mean phonon of 40 meV the length √(ħ/2mω) is 10.4 Å. The polaron is bound by 115 meV, and its mass is 1.6. With the band's anisotropy, the coupling is taken to add to the polaron's mass as α = 3.20 would in a round band. By direction and band, the masses run from about 0.49 to 2.4 or more, so one mass stands for them only roughly.", "Holes, at the zone-boundary point k = (0.5, 0, 0): the conductivity mass is 1.1, and α uses ⟨√m⟩² = 1.3. Summed over the polar modes, α is 3.34, and with a mean phonon of 40 meV the length √(ħ/2mω) is 8.7 Å. The polaron is bound by 141 meV, and its mass is 2.7. With the band's anisotropy, the coupling is taken to add to the polaron's mass as α = 4.01 would in a round band. By direction and band, the masses run from about 0.53 to 2.9 or more, so one mass stands for them only roughly."]}, "run_times": {"this_property": ["r²SCAN+rVV10 finite-difference Γ-point phonons with their ground state (14 atoms, 72 k-points): 86 s on 16 vCPUs (AMD EPYC).", "r²SCAN DFPT permittivity and Born charges with their ground state (14 atoms, 72 k-points, further k-points of its own for the field's response): 15 s on 16 vCPUs (AMD EPYC).", "r²SCAN+rVV10 single point with band energies, 2 runs (14 atoms, 48 k-points, bands at 105 k-points): 5 to 20 s each on 16 vCPUs.", "r²SCAN+rVV10 single point with band energies (14 atoms, 48 k-points, bands at 15 k-points): 15 s on 4 vCPUs (Intel Xeon).", "Together these used 35 vCPU-minutes."]}}